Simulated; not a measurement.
{"material": "amorphous Ni₅₀B₄₀Ta₁₀", "nominal_atomic_percent": {"B": 40.0, "Ni": 50.0, "Ta": 10.0}, "how_its_cells_were_made": "The learned potential PET-MAD-S 1.6 cooled 6 melts of about 100 atoms (starting temperature 3000 to 3700 K) at 81 to 100 K/ps, with its pressure corrected to DFT's, to 45% of their starting temperature, and then to 300 K in a few ps. VASP, in r²SCAN at one k-point, without spin, then relaxed each glass's atoms and volume at 0 K. So fast a quench leaves more disorder than a real glass has, and the composition may really crystallise or unmix.", "cell": "Number 6 of 6. One cell's values scatter about the glass's.", "atoms_in_the_cell": {"B": 40, "Ni": 50, "Ta": 10}, "structure": {"method": "A learned potential's quench, relaxed in r²SCAN by VASP.", "cubic_cell_side_angstrom": 9.778, "positions_angstrom": {"B": [[9.33, 0.38, 1.57], [1.37, 3.17, 1.27], [4.18, 3.69, 5.3], [6.89, 1.6, 9.03], [7.6, 5.2, 1.01], [8.69, 3.98, 6.17], [0.85, 1.52, 1.97], [1.72, 5.16, 1.55], [7.75, 8.21, 8.48], [7.22, 0.17, 3.68], [7.19, 5.1, 9.1], [1.75, 1.4, 5.91], [3.01, 7.47, 4.44], [0.26, 4.44, 4.92], [5.28, 7.92, 1.31], [2.83, 5.67, 0.24], [5.98, 0.59, 4.86], [5.52, 5.86, 3.58], [3.85, 5.01, 8.85], [7.29, 5.85, 3.88], [9.32, 8.29, 4.98], [7.58, 7.23, 6.96], [2.96, 9.0, 3.46], [5.46, 3.23, 6.65], [0.34, 1.91, 4.85], [0.23, 0.36, 7.89], [0.92, 6.69, 2.17], [8.4, 3.82, 2.08], [2.33, 3.92, 2.87], [5.23, 9.18, 5.95], [0.34, 5.56, 8.6], [5.95, 1.54, 0.82], [4.23, 1.93, 1.56], [3.45, 0.26, 9.21], [5.33, 2.28, 5.05], [5.32, 3.2, 1.41], [3.46, 0.9, 2.77], [9.38, 3.88, 8.33], [2.49, 7.86, 7.17], [1.96, 3.01, 7.01]], "Ni": [[8.35, 5.43, 7.49], [8.97, 6.26, 5.21], [5.68, 1.3, 2.9], [3.86, 5.53, 4.55], [3.79, 9.53, 7.32], [9.23, 0.09, 3.57], [5.87, 1.19, 6.9], [4.27, 9.62, 1.3], [1.38, 5.44, 3.62], [6.48, 4.26, 2.56], [9.27, 8.01, 1.79], [1.8, 8.94, 8.69], [8.88, 5.77, 2.53], [5.44, 4.96, 0.35], [6.01, 4.32, 4.95], [7.98, 0.44, 7.85], [1.74, 6.57, 5.72], [3.64, 2.13, 6.43], [2.07, 3.38, 4.92], [5.96, 8.21, 7.46], [7.86, 7.83, 3.66], [1.24, 6.88, 0.25], [1.11, 7.94, 3.72], [6.41, 6.75, 5.39], [7.39, 3.18, 7.75], [6.39, 7.19, 9.56], [1.74, 0.95, 3.8], [0.78, 4.61, 6.78], [9.31, 9.05, 9.5], [3.96, 0.61, 4.72], [2.01, 1.39, 8.08], [8.65, 6.61, 9.67], [4.1, 3.08, 3.37], [5.54, 0.1, 9.09], [0.39, 3.12, 3.11], [9.72, 0.22, 5.92], [9.76, 2.33, 7.02], [7.26, 3.21, 0.46], [1.77, 3.8, 8.96], [2.53, 1.61, 0.63], [8.29, 4.09, 4.14], [2.22, 6.13, 8.02], [9.68, 4.46, 0.61], [2.14, 9.06, 5.65], [3.36, 3.92, 1.15], [8.08, 1.9, 2.46], [7.43, 9.05, 5.68], [4.1, 7.4, 6.15], [6.55, 6.62, 2.05], [3.36, 4.45, 6.93]], "Ta": [[7.76, 1.97, 5.21], [9.54, 1.9, 9.69], [4.65, 2.63, 8.84], [0.01, 7.72, 7.34], [1.66, 9.17, 1.5], [7.16, 9.37, 1.34], [5.29, 8.38, 3.68], [3.39, 6.83, 2.22], [5.66, 5.49, 7.45], [3.97, 7.57, 9.19]]}}, "density": {"method": "The volume that VASP's r²SCAN gave after the learned potential's quench.", "known_error": "Against 31 measured amorphous metals it was 3% high on average, and its root-mean-square error in a change was 9%.", "g_per_cm3": 9.19}, "resistivity": {"method": "Calculated by the Kubo–Greenwood formula, in r²SCAN without spin, by our plane-wave PAW DFT code, at 500 eV on a shifted 3×3×3 mesh. The formula's delta function is broadened to a half-width of 0.1 eV at 1/e of its height. The conductivity is averaged over the axes. The structure is VASP's relaxed one, with no thermal motion, so the temperature enters only by the Fermi function. Spin–orbit coupling, localisation beyond the cell, and a real sample's impurities, voids and surfaces are left out.", "known_error": "It narrowly missed our bar on 93 measured amorphous metals with under 40% of Mn, Fe and Co. It was about 10% low on average, and the root-mean-square error of the logarithm was 26% (32% among films), against 53% for one constant. By a split made afterwards, the 71 that are based on transition metals give 21% against 28%, with 83% of clearly different pairs in the right order, where our bar is 85%. All ten that measure over 300 µΩ cm came out at 0.4 to 0.7 of that. Only one of the 93 held nitrogen, and none was a boride or phosphide of an early transition metal.", "cautions": ["Some of these results are doubtful; see the notes after them."], "at_300_k_microohm_cm": 193.0, "at_other_broadenings_microohm_cm": {"0.05 eV": 240.0, "0.2 eV": 176.0, "0.4 eV": 179.0}, "notes_on_the_results": {"cautions": ["Halving or doubling the broadening changes it by over a fifth, so it isn't converged.", "Among the checked alloys that were calculated at 100 to 200 µΩ cm, one constant did as well as this method (22%), so a small difference from another such alloy may not be real."]}}, "density_of_states": {"method": "Our sums over the same levels, in r²SCAN without spin, by our plane-wave PAW DFT code, each broadened by exp(−x²/s²) with s = 0.15 eV, and counting both spins.", "known_error": "It wasn't checked against measurements. A measured Sommerfeld coefficient is larger than the bare one, by the electrons' coupling to vibrations and spins.", "at_the_fermi_level_per_ev_and_atom": 0.44}, "run_times": ["r²SCAN ground state and Kubo–Greenwood sums in our DFT code (100 atoms): 140 s on 16 vCPUs (AMD EPYC)."]}